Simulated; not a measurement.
{"formula": "C2Br2F4", "space_group": "P2_1/c", "property": "relaxed structure and formation energy", "method": {"name": "r²SCAN+rVV10", "program": "dft", "known_error": "On crystals of molecules or chains in our tests, it missed measured formation enthalpies by 0.07 eV per atom and volumes by 3% on average; but in 131 F-rich crystals, r²SCAN+rVV10, mostly without a U, made every volume smaller than the measured one, by 6% on average. Its competing phases and elements may have used any of our builds. Put on one zero, their energies agreed within 0.13 meV per atom in nine of ten, but about one magnetic run in fifty ended in another state."}, "notes": ["The hull is built from a list of measured and predicted phases of these elements, in the same method. Most of those were relaxed by a learned potential and then loosely by DFT, which in a few left the potential's cell as it was.", "The cohesive energy is relative to free atoms, and not to free molecules.", "A label such as F1 counts that element's sites, in the structure's order.", "Our list of phases has no other structure of this formula, so none was compared.", "In a crystal of molecules, the gap in r²SCAN+rVV10 was typically 35 to 45% narrower than by G₀W₀ in our tests."], "values": {"formation_energy_eV_per_atom": -1.129, "energy_above_hull_meV_per_atom": 144, "cohesive_energy_eV_per_atom": 3.87, "band_gap_eV": 4.7, "gap_is_direct": false, "least_direct_gap_eV": 4.83, "density_g_per_cm3": 3.14, "volume_Å3_per_atom": 17.16, "magnetic_order": "none", "dimensions_of_bonding": 0, "is_polar": false, "nearest_neighbours_Å": {"C–F": 1.34, "C–Br": 1.94}, "neighbours": {"C": "2 F at 1.34 Å (109° apart), 1 C at 1.55 Å and 1 Br at 1.94 Å", "Br": "1 C at 1.94 Å", "F1": "1 C at 1.34 Å", "F2": "1 C at 1.34 Å"}, "lowest_mixture_of_other_formulas": [{"formula": "CF4", "space_group": "C2/c", "share_of_atoms": 0.625, "formation_energy_eV_per_atom": -2.036, "structure_is_from": "the Materials Project"}, {"formula": "Br2", "share_of_atoms": 0.25}, {"formula": "C", "share_of_atoms": 0.125}], "energy_above_that_mixture_meV_per_atom": 144}, "structure": {"cell": {"a": 5.874, "b": 6.131, "c": 8.331, "beta": 113.75}, "sites": [["C", "4e", 0.022, 0.1025, 0.4537], ["Br", "4e", 0.3491, 0.2239, 0.5895], ["F", "4e", 0.0036, 0.0483, 0.2936], ["F", "4e", 0.151, 0.752, 0.0621]], "relaxed_in": "r²SCAN+rVV10", "before_relaxation": {"source": "a calculated one from the Materials Cloud three-dimensional crystals database, as copied in the data set Massive Atomic Diversity", "space_group": "P2_1/c", "cell": {"a": 6.659, "b": 6.583, "c": 9.291, "beta": 119.25}, "sites": [["C", "4e", 0.0336, 0.0928, 0.4648], ["Br", "4e", 0.3389, 0.1879, 0.6231], ["F", "4e", 0.0299, 0.0397, 0.3236], ["F", "4e", 0.1199, 0.7437, 0.0681]]}}, "notes_on_the_results": {"notes": ["DFT reaches this structure both by itself and after a learned potential has taken the relaxation's first steps. No distortion of lower symmetry was looked for, except any that an order of spins or orbitals brings, so the crystal may be unstable against one.", "The strongest bonds, judged by their lengths, form separate C₂Br₂F₄ groups, and the shortest contact between those is F–F at 2.99 Å.", "The formation energy is relative to graphite, solid Br₂ and F₂ molecules.", "No moments survive from a start with parallel spins.", "The band gap is indirect, from the zone-boundary point k = (0.5, 0, 0) to Γ. The least direct gap lies at Γ. Here k is in the reciprocal axes of the conventional cell."]}, "run_times": {"relaxation_and_ground_state": ["r²SCAN+rVV10 single point (16 atoms, 30 k-points, spin-polarised): 13 s on 4 vCPUs (AMD EPYC).", "r²SCAN+rVV10 single point (16 atoms, 30 k-points, spin-polarised): 5 s on 16 vCPUs (Intel Xeon).", "r²SCAN+rVV10 relaxation, 5 runs (16 atoms): from 6 s (36 k-points, 2 steps) to 11 s (150 k-points, 2 steps) on 16 vCPUs (AMD EPYC), summing to 45 s.", "r²SCAN+rVV10 single point with band energies, 2 runs (16 atoms, 36 k-points): 5 s (bands at 35 k-points) and 10 s (bands at 100 k-points) on 16 vCPUs (AMD EPYC).", "Together these used 18 vCPU-minutes."]}}